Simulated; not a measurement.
{"formula": "TiVAl", "space_group": "C2/m", "property": "orbital make-up of the electronic states", "method": {"name": "r²SCAN, with Löwdin's projections of the states", "program": "our DFT code", "known_error": "In our tests on 61 crystals, our DFT code and VASP agreed within 0.05 eV on a centre and 1 point on a share nine times in ten, but another choice of orbitals often changes a share by 10 to 60% of itself, and typically moves a centre by 0.1 eV, or by 0.3 for an early metal's d and 0.7 for a metal's p."}, "notes": ["Our DFT code projects the states on free atoms' orbitals, made orthogonal by Löwdin's method, and our own script averages over energy, so counts and shares are approximate.", "A shell's centre is the mean energy of the middle 80% of its filled states, over all its element's atoms, and its marks are the means around their 10% and 90% points. Its count includes its share of the bonds, so a formally empty shell has one too.", "Energies are from the Fermi level, and states are counted down to −17 eV. A shell may have gaps between its marks, so its centre is a mean and needn't be a level. Weight in a distant band can pull a mark far out, and the centre too.", "Densities of states are of both spins, and are converged to about 5%, except beside narrow peaks and in dips. Those at the Fermi level are averaged over about 0.1 eV, so beside a steep edge they take in its tail.", "The rest of the states lies in shells that aren't named, such as most elements' outer s, or in no orbital, as between the atoms. Most metals' empty p shells aren't projected on, so their neighbours' counts and shares take in part of that weight.", "The remaining notes are on the crystal's structure and ground state.", "r²SCAN's large moments on V made several metals' volumes over 5% too large in our tests."], "caution": "The crystal's structure or ground state is in some doubt; see the notes after the results.", "structure": {"cell": {"a": 9.221, "b": 4.489, "c": 5.538, "beta": 124.79}, "sites": [["Ti", "4i", 0.0153, 0, 0.2633], ["V", "4i", 0.3426, 0, 0.7669], ["Al", "4i", 0.3304, 0, 0.2538]], "relaxed_in": "r²SCAN", "starting_structure": "a calculated one from the Alexandria database"}, "values": {"filled_shells": {"Ti 3d": {"electrons_per_atom": 2.9, "centre_eV": -1.56, "lower_mark_eV": -3.6, "upper_mark_eV": -0.4}, "V 3d": {"electrons_per_atom": 3.9, "centre_eV": -1.63, "lower_mark_eV": -3.2, "upper_mark_eV": -0.6}, "Al 3p": {"electrons_per_atom": 2.6, "centre_eV": -2.82, "lower_mark_eV": -5.7, "upper_mark_eV": -0.8}}, "states_at_the_fermi_level_per_eV_per_atom": 0.5, "mean_states_per_eV_per_atom_in_ranges_from_the_fermi_level": {"−1.5 to 0 eV": 0.98, "−0.3 to 0 eV": 0.56, "0 to 0.3 eV": 0.44, "0 to 1.5 eV": 0.84}, "shares_at_the_fermi_level_percent": {"Ti 3d": 41, "V 3d": 38, "Al 3p": 11, "the rest": 9}, "states_at_the_fermi_level_per_eV_per_atom_of_its_element": {"Ti 3d": 0.61, "V 3d": 0.57, "Al 3p": 0.17}}, "ground_state": {"method": "r²SCAN", "program": "our DFT code", "energy_above_hull_meV_per_atom": 44, "magnetic_order": "antiferromagnetic"}, "notes_on_the_results": {"notes": ["Within 1.5 eV of the Fermi level the density of states, per eV and atom and averaged over about 0.1 eV, is highest (1.65) at −1.30 eV. It stays above half of that from −2.18 to −0.58 eV, which reaches beyond those 1.5 eV. Within 1.5 eV of the Fermi level it is lowest (0.41) at +0.20 eV.", "The remaining notes are on the crystal's structure and ground state.", "The crystal's relaxation began in space group P-1 with 6 atoms in the primitive cell, and ended within 0.03 Å of the higher symmetry of space group C2/m.", "Only some starts reach its moments, and DFT often gives such a metal moments that the real one lacks, so this one's may not be real."]}, "run_times": {"this_property": ["Our DFT code, r²SCAN single point with density of states (12 atoms, 288 k-points, 1,920-point k-mesh for the density of states, spin-polarised): 2.6 min on 16 vCPUs (Intel Xeon)."]}}